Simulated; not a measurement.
{"formula": "Rb3VTe2S2", "space_group": "Fmm2", "property": "relaxed structure and formation energy", "method": {"name": "r²SCAN+rVV10", "program": "dft"}, "notes": ["A learned potential took the relaxation's first steps, and DFT finished it. No distortion of lower symmetry was looked for, except any that an order of spins or orbitals brings, so the crystal may be unstable against one.", "The values with spin–orbit coupling rest on a further run, with no atom moved. All the others leave it out.", "The hull is built from a list of measured and predicted phases of these elements, in the same method. Most of those were relaxed by a learned potential and then loosely by DFT, which in a few left the potential's cell as it was.", "In our tests the cohesive energies of 22 transition metals missed by 0.4 eV per atom on average, and a compound carries its elements' errors in proportion.", "A label such as Rb1 counts that element's sites, in the structure's order.", "The formation energy is relative to bcc Rb, bcc V, trigonal Te and orthorhombic S₈.", "Our list of phases has no other structure of this formula, so none was compared.", "Without spin–orbit coupling, a narrow gap in r²SCAN+rVV10 of a compound of Sb, Te, Hg or Tl can be too wide as well as too narrow."], "structure": {"cell": {"a": 11.001, "b": 12.25, "c": 8.616}, "sites": [["Rb", "4a", 0, 0, 0], ["Rb", "8b", 0.25, 0.25, 0.1107], ["V", "4a", 0, 0, 0.5303], ["Te", "8c", 0, 0.1708, 0.3624], ["S", "8d", 0.1578, 0, 0.6712]], "relaxed_in": "r²SCAN+rVV10", "before_relaxation": {"source": "a guess, made by putting other elements into a known structure and scaling its cell", "space_group": "Fmm2", "cell": {"a": 11.333, "b": 12.644, "c": 8.79}, "sites": [["Rb", "4a", 0, 0, 0], ["Rb", "8b", 0.25, 0.25, 0.1159], ["V", "4a", 0, 0, 0.5302], ["Te", "8c", 0, 0.1746, 0.3623], ["S", "8d", 0.1613, 0, 0.6784]]}}, "values": {"formation_energy_eV_per_atom": -1.127, "energy_above_hull_meV_per_atom": 84, "cohesive_energy_eV_per_atom": 3.45, "band_gap_eV": 1.15, "gap_is_direct": true, "least_direct_gap_eV": 1.15, "density_g_per_cm3": 3.58, "volume_Å3_per_atom": 36.29, "magnetic_order": "none", "formation_energy_with_spin_orbit_eV_per_atom": -1.126, "band_gap_with_spin_orbit_eV": 1.09, "least_direct_gap_with_spin_orbit_eV": 1.09, "dimensions_of_bonding": 3, "is_polar": true, "nearest_neighbours_Å": {"V–S": 2.12, "V–Te": 2.54, "Rb–S": 3.27}, "neighbours": {"Rb1": "4 S (2 at 3.32 and 2 at 4.04 Å, the nearest two 63° apart), 4 Te (2 at 3.76 and 2 at 4.20 Å) and 1 V at 4.05 Å [RbS₄Te₄ triangular dodecahedron]", "Rb2": "2 S at 3.27 Å (162° apart) and 4 Te (2 at 3.62 and 2 at 3.63 Å)", "V": "2 S at 2.12 Å (110° apart) and 2 Te at 2.54 Å [VS₂Te₂ tetrahedron]", "Te": "1 V at 2.54 Å and 6 Rb at 3.62 to 4.20 Å", "S": "1 V at 2.12 Å and 4 Rb (2 at 3.27, 1 at 3.32 and 1 at 4.04 Å)"}, "lowest_mixture_of_other_formulas": [{"formula": "Rb2Te2", "space_group": "Pbam", "share_of_atoms": 0.453, "formation_energy_eV_per_atom": -1.033, "structure_is_from": "the Materials Project"}, {"formula": "Rb3VS4", "space_group": "Pnma", "share_of_atoms": 0.25, "formation_energy_eV_per_atom": -1.405, "structure_is_from": "the Materials Project"}, {"formula": "RbV6S8", "space_group": "P3", "share_of_atoms": 0.234, "formation_energy_eV_per_atom": -1.358, "structure_is_from": "Alexandria"}, {"formula": "Rb5Te3", "space_group": "I4/m", "share_of_atoms": 0.062, "formation_energy_eV_per_atom": -1.175, "structure_is_by_analogy": true}], "energy_above_that_mixture_meV_per_atom": 84}, "notes_on_the_results": {"notes": ["No moments survive from a start with parallel spins.", "The band gap is direct, at the zone-boundary point k = (0, 0, 1). Here k is in the reciprocal axes of the conventional cell."], "on_the_method": {"known_error": "On compounds with a large volume per atom in our tests, it missed measured formation enthalpies by 0.06 eV per atom and volumes by 1.7% on average. Its competing phases and elements may have used any of our builds. Put on one zero, their energies agreed within 0.13 meV per atom in nine of ten, but about one magnetic run in fifty ended in another state."}}, "run_times": {"relaxation_and_ground_state": ["The learned potential PET-OMat, first guess at the structure, which DFT may not use (8 atoms): 11 s on 4 vCPUs (AMD EPYC).", "r²SCAN+rVV10 single point, 2 runs (8 atoms): 7 s (3×3×3 k-mesh) and 20 s (32 k-points, spin-polarised) on 4 vCPUs (Intel Xeon).", "r²SCAN+rVV10 relaxation (8 atoms, 32 k-points, 8 steps): 30 s on 4 vCPUs (Intel Xeon).", "r²SCAN+rVV10 relaxation (8 atoms, 189 k-points, 2 steps): 10 s on 16 vCPUs (Intel Xeon).", "r²SCAN+rVV10 single point with band energies, 2 runs (8 atoms, 32 k-points): 10 s (bands at 4 k-points) and 25 s (bands at 51 k-points) on 4 vCPUs (Intel Xeon).", "r²SCAN+rVV10+SOC single point with band energies (8 atoms, 3×3×3 k-mesh, bands at 9 k-points): 15 s on 16 vCPUs (Intel Xeon).", "Together these used 14 vCPU-minutes."]}}